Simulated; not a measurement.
{"formula": "Mg2NF", "space_group": "I4_1/amd", "property": "band gap", "method": {"name": "HSE06, without phonons or spin–orbit coupling, but for the values that name the coupling", "program": "dft", "known_error": "In our tests on 150 semiconductors to which it gave 1 to 4 eV, HSE06 missed the measured gap by 0.3 eV on average, and was up to about 1 eV too narrow in ionic ones."}, "notes": ["HSE06's band edges were sought on its k-mesh, at points where the ground state's bands lie at or near their edges, and where its own levels pointed to a narrower gap. So a place that symmetry doesn't fix is usually taken from those bands, and is only rough.", "Coordinates of k are in the reciprocal axes of the conventional cell."], "structure": {"origin_choice": 2, "cell": {"a": 4.173, "c": 10.052}, "sites": [["Mg", "8e", 0, 0.25, 0.0874], ["N", "4a", 0, 0.75, 0.125], ["F", "4b", 0, 0.25, 0.375]], "relaxed_in": "r²SCAN", "starting_structure": "a calculated one from the Materials Project"}, "values": {"band_gap_eV": 3.6, "gap_type": "indirect", "valence_top_at": "near k = (0.19, 0.19, 0)", "conduction_bottom_at": "Γ", "least_direct_gap_eV": 3.67, "least_direct_gap_at": "Γ", "band_gap_with_spin_orbit_eV": 3.6}, "ground_state": {"method": "r²SCAN", "program": "dft", "energy_above_hull_meV_per_atom": 4, "band_gap_eV": 2.91, "magnetic_order": "none"}, "notes_on_the_results": {"notes": ["Spin–orbit coupling doesn't change the gap in r²SCAN on this structure, and so is taken not to change HSE06's."]}, "run_times": {"this_property": ["HSE06 single point with band energies (8 atoms, 147 k-points, bands at 2 k-points): 14 s on 16 vCPUs (AMD EPYC).", "r²SCAN+SOC single point with band energies (8 atoms, 128 k-points, with a search for the band edges): 10 s on 16 vCPUs (AMD EPYC).", "Together these used 6.4 vCPU-minutes.", "Of these, the runs added for a study of the band edges with spin–orbit coupling used 2.7 vCPU-minutes."]}}